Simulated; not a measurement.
{"formula": "MgHf3Co8", "space_group": "P3m1", "property": "electric field gradients and quadrupole couplings", "method": {"name": "r²SCAN", "program": "dft", "known_error": "In our tests on 74 crystals, none a known magnet or with a U, 83 quadrupole couplings lay typically 10% from the measured ones, but small ones can be far off, and in four salts with nearly degenerate d orbitals Fe's Mössbauer splittings were mostly 1.6 to 3 times too large."}, "notes": ["The gradients are for atoms at rest. Vzz is the tensor's principal value of largest size. A coupling is the size of eQVzz/h, for the isotope's tabulated quadrupole moment Q (Stone, IAEA, INDC(NDS)-0833, 2021). A site's number counts its element's sites in the structure's order.", "Spin–orbit coupling is left out, which can move the gradients at and beside Hf. In our tests it moved some heavy elements' by next to nothing, and Bi's in Bi₂Se₃ by over half.", "The gradients are those of the magnetic state, whose order, uneven filling of the orbitals or slight distortion can give a site a gradient or an asymmetry that the structure's symmetry forbids. Where it makes a site's atoms differ, the largest is given. An NQR line leaves out the hyperfine field of that order, which would split it.", "The remaining notes are on the crystal's structure and ground state.", "r²SCAN puts the magnetic metals Cr, Fe and Co too low in energy beside many of their compounds, so one that has been made can seem unstable, most of all where that element is among its competing phases.", "r²SCAN can give a metal moments that are too large, or that the real one lacks, and can choose the wrong order."], "caution": "Some of these results are doubtful; see the notes after them.", "structure": {"cell": {"a": 4.831, "c": 8.012}, "sites": [["Mg", "1a", 0, 0, 0], ["Hf", "1a", 0, 0, 0.3673], ["Hf", "1b", "1/3", "2/3", 0.508], ["Hf", "1b", "1/3", "2/3", 0.8858], ["Co", "1c", "2/3", "1/3", 0.4458], ["Co", "1c", "2/3", "1/3", 0.941], ["Co", "3d", 0.4987, 0.5013, 0.1928], ["Co", "3d", 0.8355, 0.1645, 0.6911]], "relaxed_in": "r²SCAN", "starting_structure": "a calculated one from the Alexandria database"}, "values": {"sites": {"Mg": {"Vzz_1e21_V_per_m2": -0.01}, "Hf1": {"Vzz_1e21_V_per_m2": 4.63, "asymmetry": 0.0, "isotope": "177Hf", "quadrupole_coupling_size_MHz": 378, "highest_NQR_line_MHz": 80.9}, "Hf2": {"Vzz_1e21_V_per_m2": -1.43, "asymmetry": 0.0, "isotope": "177Hf", "quadrupole_coupling_size_MHz": 117, "highest_NQR_line_MHz": 25.0}, "Hf3": {"Vzz_1e21_V_per_m2": -5.55, "asymmetry": 0.0, "isotope": "177Hf", "quadrupole_coupling_size_MHz": 452, "highest_NQR_line_MHz": 96.9}, "Co1": {"Vzz_1e21_V_per_m2": -4.35, "asymmetry": 0.0, "Vzz_axis": "along c", "isotope": "59Co", "quadrupole_coupling_size_MHz": 44.2, "highest_NQR_line_MHz": 9.48}, "Co2": {"Vzz_1e21_V_per_m2": -4.1, "asymmetry": 0.0, "Vzz_axis": "along c", "isotope": "59Co", "quadrupole_coupling_size_MHz": 41.6, "highest_NQR_line_MHz": 8.91}, "Co3": {"Vzz_1e21_V_per_m2": -3.4, "asymmetry": 0.04, "Vzz_axis": "at 31° to its shortest bond (to Co)", "isotope": "59Co", "quadrupole_coupling_size_MHz": 34.5, "highest_NQR_line_MHz": 7.39}, "Co4": {"Vzz_1e21_V_per_m2": 2.2, "asymmetry": 0.8, "Vzz_axis": "along c", "isotope": "59Co", "quadrupole_coupling_size_MHz": 22.4, "highest_NQR_line_MHz": 4.47}}}, "ground_state": {"method": "r²SCAN", "program": "dft", "energy_above_hull_meV_per_atom": 26, "magnetic_order": "ferromagnetic"}, "notes_on_the_results": {"notes": ["By Löwdin's projections, Co1's d orbitals hold 7.79 electrons, and dxy + dx²−y² − (dxz + dyz)/2 − dz² is 0.00, with z along the axis of Vzz; Co2's d orbitals hold 7.82 electrons, and dxy + dx²−y² − (dxz + dyz)/2 − dz² is +0.04, with z along the axis of Vzz; Co3's d orbitals hold 7.79 electrons, and dxy + dx²−y² − (dxz + dyz)/2 − dz² is +0.05, with z along the axis of Vzz. These counts move charge from anions to cations, so they compare only between sites with like neighbours, and to about 0.03 electron. A positive imbalance makes Vzz more positive, but uneven p orbitals, which aren't counted, often outweigh it.", "At Mg, Hf1, Hf2 and Hf3, a coarser mesh of k-points may change the gradient by up to a quarter, or by 0.04 × 10²¹ V/m² where it is small.", "At Mg the asymmetry comes out as 0.00, and 25Mg's coupling and highest NQR line as 0.058 and 0.017 MHz. Only Vzz is given as a value, and it shows only that the gradient is near zero, since in a metal so small a one may be mostly the k-mesh's noise.", "Where the asymmetry is near 1, Vzz's sign and axis say little."]}, "run_times": {"this_property": ["r²SCAN single point with electric field gradients, 2 runs (12 atoms, spin-polarised): 80 s (600 k-points) and 2.4 min (1,352 k-points) on 16 vCPUs (AMD EPYC).", "r²SCAN single point (12 atoms, 600 k-points, spin-polarised): 65 s on 16 vCPUs (AMD EPYC).", "Together these used 77 vCPU-minutes."]}}